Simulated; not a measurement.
{"formula": "TlInTe2", "space_group": "I4/mcm", "property": "relaxed structure and ground state", "method": {"name": "PBE", "program": "dft", "in_general": "The crystal is relaxed with density functional theory in a plane-wave PAW code, using PBE, a GGA functional, with spin. DFT starts from a learned potential's guess (PET-MAD or PET-OMat) where that lies near the starting structure, and from the starting structure too where the guess goes far. A few collinear magnetic orders are tried wherever a moment survives, and the relaxation keeps the starting symmetry unless such an order lowers it. All this is at 0 K, for perfectly ordered crystals, without zero-point energy, spin–orbit coupling, a Hubbard U or long-range dispersion forces.", "caveats": ["Spin–orbit coupling, which is left out, may narrow or close this gap. In our tests on 202 insulators with thallium, pooled over methods from PBE and r²SCAN to hybrids and G₀W₀, it took 0.15 eV off the gap in the median, and up to 1.0."]}, "values": {"volume_Å3_per_atom": 34.69, "density_g_per_cm3": 6.87, "formation_energy_eV_per_atom": -0.368, "band_gap_eV": 0.58, "least_direct_gap_eV": 0.74, "magnetic_order": "none"}, "structure": {"cell": {"a": 8.711, "c": 7.314}, "sites": [["Tl", "4a", 0, 0, 0.25], ["In", "4b", 0, 0.5, 0.25], ["Te", "8h", 0.1785, 0.6785, 0]], "relaxed_in": "PBE", "starting_structure": "a measured one from the Crystallography Open Database", "before_relaxation": {"space_group": "I4/mcm", "cell": {"a": 8.478, "c": 7.185}, "sites": [["Tl", "4a", 0, 0, 0.25], ["In", "4b", 0, 0.5, 0.25], ["Te", "8h", 0.18, 0.68, 0]]}}, "measured": ["Measured at an unlisted temperature: a = 8.478 Å and c = 7.185 Å (Banys et al., Materials Letters 9, 269, 1990; COD 1537729). The relaxed volume is 7.5% larger. In the measured cell, the relaxed fractional coordinates put every atom within 0.02 Å of its measured place."], "notes_on_the_results": {"notes": ["Relaxed TlInTe₂: space group I4/mcm, 8 atoms in the primitive cell, 34.69 Å³ per atom, 6.87 g/cm³", "Neighbours: Tl has 2 Tl at 3.66 Å and 8 Te at 3.69 Å. In has 4 Te at 2.86 Å [InTe₄ tetrahedron, angles 101 to 114°]. Te has 2 In at 2.86 Å (79° apart) and 4 Tl at 3.69 Å. The shortest In–In distance is 3.66 Å.", "Formation energy: −0.368 eV per atom, from hcp Tl (space group P6_3/mmc), tetragonal In (space group I4/mmm) and trigonal Te (space group P3_121).", "Magnetism: no moments survive from a start with parallel spins.", "Band gap (PBE): 0.58 eV, indirect, from the zone-boundary point k = (1, 0, 0) to a point near k = (0.5, 0.5, 0.27). The least direct gap is 0.74 eV, at a point near k = (1, 0, 0.1). Spin–orbit coupling, which is left out, may narrow or close this gap. In our tests on 202 insulators with thallium, pooled over methods from PBE and r²SCAN to hybrids and G₀W₀, it took 0.15 eV off the gap in the median, and up to 1.0. Here k is in the reciprocal axes of the conventional cell."]}, "run_times": {"this_calculation": ["PBE single point (8 atoms, 32 k-points, spin-polarised): 12 s on 4 vCPUs (Intel Xeon).", "PBE relaxation, 2 runs (8 atoms): 25 s (4×4×4 k-mesh, 6 steps) and 31 s (144 k-points, 4 steps) on 4 vCPUs (Intel Xeon).", "PBE single point with band energies, 3 runs (8 atoms, 5×5×5 k-mesh): from 6 s (bands at 16 k-points) to 14 s (bands at 20 k-points) on 4 vCPUs, summing to 29 s.", "Together these used 6.5 vCPU-minutes."]}}